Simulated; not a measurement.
{"formula": "C14H10ClN3O3S", "space_group": "P-1", "property": "band gap", "method": {"name": "HSE06, without phonons or spin–orbit coupling, but for the values that name the coupling", "program": "dft", "known_error": ""}, "notes": ["Coordinates of k are in the reciprocal axes of the conventional cell."], "structure": {"cell": {"a": 5.755, "b": 9.844, "c": 12.729, "alpha": 89.41, "beta": 97.38, "gamma": 103.77}, "sites": [["C", "2i", 0.0218, 0.1232, 0.1367], ["C", "2i", 0.0486, 0.2126, 0.7675], ["C", "2i", 0.0596, 0.3026, 0.8525], ["C", "2i", 0.0714, 0.2576, 0.2995], ["C", "2i", 0.101, 0.6127, 0.1449], ["C", "2i", 0.1268, 0.6902, 0.7404], ["C", "2i", 0.1436, 0.1631, 0.2369], ["C", "2i", 0.1305, 0.793, 0.3168], ["C", "2i", 0.1754, 0.8238, 0.9016], ["C", "2i", 0.2059, 0.2956, 0.407], ["C", "2i", 0.2505, 0.7301, 0.8404], ["C", "2i", 0.2803, 0.6193, 0.2298], ["C", "2i", 0.2959, 0.7102, 0.3149], ["C", "2i", 0.3696, 0.1676, 0.5585], ["H", "2i", 0.0808, 0.0502, 0.0893], ["H", "2i", 0.0889, 0.5442, 0.0778], ["H", "2i", 0.1077, 0.0882, 0.4381], ["H", "2i", 0.143, 0.86, 0.3853], ["H", "2i", 0.1793, 0.1498, 0.7674], ["H", "2i", 0.2964, 0.1211, 0.2677], ["H", "2i", 0.2749, 0.8549, 0.9791], ["H", "2i", 0.4053, 0.6897, 0.8702], ["H", "2i", 0.4088, 0.5547, 0.23], ["H", "2i", 0.4899, 0.6223, 0.4369], ["O", "2i", 0.275, 0.3969, 0.0113], ["O", "2i", 0.2914, 0.4149, 0.4412], ["O", "2i", 0.3657, 0.2182, 0.9439], ["N", "2i", 0.2291, 0.1785, 0.464], ["N", "2i", 0.2464, 0.3067, 0.9418], ["N", "2i", 0.4763, 0.7146, 0.402], ["S", "2i", 0.3314, 0.0107, 0.6149], ["Cl", "2i", 0.2338, 0.5828, 0.6611]], "relaxed_in": "r²SCAN+rVV10", "starting_structure": "a measured one from the Crystallography Open Database"}, "values": {"band_gap_eV": 2.93, "gap_type": "indirect, but nearly direct", "valence_top_at": "zone-boundary point k = (0, 0.5, 0)", "conduction_bottom_at": "zone-boundary point k = (0.5, 0, 0)", "least_direct_gap_eV": 2.94, "least_direct_gap_at": "zone-boundary point k = (0.5, 0, 0)", "band_gap_with_spin_orbit_eV": 2.93}, "ground_state": {"method": "r²SCAN+rVV10", "program": "dft", "energy_above_hull_meV_per_atom": 353, "band_gap_eV": 2.08, "magnetic_order": "none"}, "notes_on_the_results": {"notes": ["Spin–orbit coupling doesn't change the gap in r²SCAN on this structure, and so is taken not to change HSE06's.", "The remaining notes are on the crystal's structure and ground state.", "Its volume ends 7% smaller than in the measured structure from which it began. The calculation leaves out thermal and zero-point expansion."]}, "run_times": {"this_property": ["HSE06 single point with band energies (64 atoms, 16 k-points, bands at 4 k-points): 69 s on 32 vCPUs (Intel Xeon).", "r²SCAN single point, 2 runs (64 atoms): 22 s (16 k-points) and 60 s (72 k-points) on 16 vCPUs (Intel Xeon).", "r²SCAN single point with band energies, 3 runs (64 atoms, 16 k-points): from 35 s (bands at 66 k-points) to 53 s (bands at 88 k-points) on 16 vCPUs (Intel Xeon), summing to 2.2 min.", "r²SCAN+SOC single point with band energies (64 atoms, 16 k-points, with a search for the band edges over many further k-points): 52 s on 16 vCPUs (Intel Xeon).", "Together these used 1.8 vCPU-hours.", "Of these, the runs added for a study of the band edges with spin–orbit coupling (methods run: r²SCAN, r²SCAN+SOC) used 71 vCPU-minutes.", "A calculation may also rest on runs that weren't added for it."]}}